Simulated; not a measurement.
{"title": "H₂O replacing H on (*Ge)₃GeH, with a second H₂O as the proton's relay, on Ge(111), with one H on each top Ge atom", "sort": "exchange of an end group", "process": "chemical etching, by neutral molecules or atoms in a vacuum, with no ions, light or solvent", "equation": "(*Ge)₃GeH + H₂O(g) + H₂O(g) → (*Ge)₃Ge(OH) + H₂(g) + H₂O(g)", "notation": "A star marks an atom that is bound to the rest of the solid, a dot a dangling bond, and (g) one molecule or atom in the gas.", "surface": "Ge(111), with one H on each top Ge atom.", "molecules": ["H₂O, water"], "series": [{"series": "A molecule breaks one of a surface atom's bonds (the proton's relay: H₂O; the surface: Ge(111), with one H on each top Ge atom; the site: 1; the bond: to H; the atom's end groups: H; the atom's bonds to the solid: 3)", "what_changes": "the etchant", "here": "H₂O"}, {"series": "A molecule breaks one of a surface atom's bonds (the etchant: H₂O; the surface: Ge(111), with one H on each top Ge atom; the site: 1; the bond: to H; the atom's end groups: H; the atom's bonds to the solid: 3)", "what_changes": "the proton's relay", "here": "H₂O"}, {"series": "A molecule breaks one of a surface atom's bonds (the etchant: H₂O; the proton's relay: H₂O; the atom's end groups: H; the atom's bonds to the solid: 3; the kind of bond: an end group's)", "what_changes": "the surface and its site", "here": "Ge(111), with one H on each top Ge atom; site 1; (*Ge)₃GeH; bond to H"}], "method": {"slab": "The slab was cut from the bulk crystal, with 3 bilayers and an H-capped back. The lowest bilayer and its H are held. For this record DFT relaxed all but the 27 held atoms of the slab's 72 (Ge₅₄H₁₈), in a periodic cell of 12.00 by 12.00 Å at 120° (1.25 nm²) that is 25 Å high. The cell's sides and the held atoms' places were set beforehand, with our DFT code, another plane-wave PAW code.", "dft": "Plane-wave PAW DFT in VASP 6.6.1, with a cutoff of 500 eV, a 2×2 mesh of k-points shifted from Γ by 0.5 and 0.5 of a step, Gaussian smearing of 0.01 eV and a dipole correction. Each gas is one molecule in a box, at the same cutoff. The PAW datasets are VASP's Ge_GW, Ge_d, H_GW and O_GW_new, whose projectors are applied in real space on slabs. Of an element's two, the one with the d shell as valence is for its atoms in the bonds that the search named, those that leave, those bound to N, O or F before the step, and a gas's. Structures were converged on r²SCAN+rVV10's own forces, to 0.03 eV/Å unless a doubt says otherwise, by our optimiser, in which a learned potential only chooses the next point. Each energy is then a single point from a fresh start, with its total moment held at a whole number. Where a closed shell on a slab had orbitals that polarise easily, or a narrow gap, a start with opposed moments was tried too, and a triplet if that won, if the gap was narrow or, in r²SCAN+rVV10, if one atom had filled and empty levels close together. A molecule with a small gap was tried at other total moments. Other methods began from r²SCAN+rVV10's moments, and on a slab kept an open shell's total. The lowest state is given, and that search can miss a lower one. The values in HSE06-D3(BJ), rev-vdW-DF2 and RPBE are such single points on r²SCAN+rVV10's structures, and not those methods' own minima or saddles. RPBE has no dispersion term, so can put a state that dispersion binds, as it does a large adsorbed molecule, far too high. Short launches in RPBE start each run, seed its spins, and print the charges of r²SCAN+rVV10's orbitals, which they then hold still. Their energies and forces, of which VASP can warn, aren't used. HSE06's exact exchange is on VASP's coarser grid (PRECFOCK = Fast), which by an estimate puts about 1% of such cases off by 0.02 to 0.05 eV, or over 10% of a small value.", "search": "Paths were searched with the potential PET-MAD (PET-MAD-S 1.6, learned from r²SCAN without spin), with D3(BJ) added. From 1 choice of reacting atoms it relaxed 179 poses with the bonds half made, tried to climb from 26 of them to saddles, and drove the bonds from 16 other starts, and found 42 paths, repeats included. 3 of the lowest paths were then tried in DFT. The record gives one that runs downhill from the gas if there is one, and otherwise the lowest, preferring those without side reactions. Each saddle has a negative curvature in DFT, and was followed down on both sides. A lower path, or another reaction altogether, may exist. Any barrier between the gas and the path's start wasn't searched for in DFT. Beside those counts, a second search from 40 new starts, with another learned potential, offered DFT one further path. The lowest product was also sought by a second search, from new starts.", "clusters": "A value “on a cluster” is the slab's in HSE06-D3(BJ), plus the named method's less HSE06-D3(BJ)'s on H14Ge4O2, which is cut from each structure around the reacting atoms, with H on its 9 cut bonds. A gas is its own cluster. Those runs are PySCF's, all-electron and scalar-relativistic (X2C), with density fitting and no counterpoise correction. The functionals are in x2c-TZVPPall with added diffuse functions, and the VV10 and rVV10 terms are evaluated on densities that were converged without them. CCSD(T) is on restricted Hartree–Fock orbitals in x2c-TZVPPall, with a frozen core, and without the empty natural orbitals that MP2 and HSE06 hardly fill. MP2 adds those orbitals and the step to x2c-QZVPPall with diffuse functions, without extrapolating. Whatever the cluster leaves out, such as most of a molecule's binding by dispersion, stays the hybrid's. As a test of the cut, the change from r²SCAN+rVV10 to HSE06-D3(BJ) in the barrier differs by 0.01 eV between cluster and slab, or 1% of that value. In six steps of deposition, ωB97M-V's values on a cluster lay a mean 0.07 eV (6%) from its values on the whole slab in our DFT code, mostly binding more, and 0.19 eV (25%) for one adsorption.", "zero_point_terms": "They are harmonic, from the vibrations of 11 atoms at and around the reacting bonds, with all the others held. DFT's are from central differences of 0.03 Å, which soften the turning of an X–H, so that a free H₂'s or HF's reads up to about 200i cm⁻¹. "}, "known_errors": ["Where 17 saddles from the same search were set against experiments, mostly for small molecules on silicon and metals, r²SCAN+rVV10's energy from the gas was off by 0.38 eV on average (70% of their mean size), and too low in 16. Against seven measured activation energies of eliminations from silanes, halodisilanes and germanes in the gas, r²SCAN+rVV10 with zero-point terms was off by 0.18 eV on average (8%), and missed our mark on the changes between like reactions (0.28 eV off, or about 100% of their mean size). On those molecules ωB97M-V (7%) and CCSD(T) (5%) met our marks. The highest step of one atom's removal didn't predict the measured activation energies of eight whole etches of Si and SiO₂, and missed our mark. Three of those, all by halogens or their atoms, had a stage for which no path to a stable product was found, and the other five were off by 0.8 eV on average (about 80%). These checks, and any counts of repeated searches, are from calculations in our DFT code, another code. The quickest 26 of 28 steps that were searched afresh in both codes had the same sort of outcome, though in one a search found only a part of the path. Their r²SCAN+rVV10 barriers and other energies differed by a mean 0.018 eV (under 2%), and by at most 0.05 eV but for two reaction energies (0.13 and 0.28 eV), whose searches probably found different products. The other 2 weren't compared.", "In a random 44 steps with a whole barrier, a harder search from another seed moved that by a mean 0.04 eV (3%), and lowered no highest saddle by over 0.05 eV, but in two it found only a barrier 0.3 or 0.5 eV (5 or 48%) higher. Of eight with a partial or stray path, it lowered one by 1.05 eV (75% of those barriers' mean). Of 11 with no barrier, it gave a saddle in one. ", "Energies are electronic ones, extrapolated to no smearing, with no zero-point, thermal or entropy terms and no spin–orbit coupling. They hold for this slab and coverage, and the slab's size wasn't varied for this case."], "reacting_bonds": {"mechanism_searched": "The reacting Ge atom gains OH, and the H atom from which it parts gains H. The proton goes by way of a second H₂O, which takes it and gives up one of its own.", "site_and_mechanism": "by a relay", "bonds_to_form": ["Ge46–O73", "O76–H74", "H64–H77"], "bonds_to_break": ["O73–H74", "O76–H77", "Ge46–H64"]}, "outcome": "One saddle was found on the path.", "values": [{"quantity": "barrier", "definition": "The energy of the saddle less that of the path's start.", "eV": {"r²SCAN+rVV10": 1.55, "CCSD(T) on a cluster": 2.08, "HSE06-D3(BJ)": 1.72, "rev-vdW-DF2": 1.45, "RPBE": 1.7, "ωB97M-V on a cluster": 1.97}, "agreement": "The slab's 3 methods with dispersion span 0.27 eV, or 17% of r²SCAN+rVV10's value.", "zero_point_term_to_add_eV": {"r²SCAN+rVV10": -0.11}}, {"quantity": "saddle's energy from the gas", "definition": "The energy of the saddle less that of the reactants apart. It's negative where the saddle lies below the gas's level.", "eV": {"r²SCAN+rVV10": 1.02, "CCSD(T) on a cluster": 1.65, "HSE06-D3(BJ)": 1.24, "rev-vdW-DF2": 0.96, "RPBE": 1.73, "ωB97M-V on a cluster": 1.49}, "agreement": "The slab's 3 methods with dispersion agree on the sign, and span 0.28 eV, or 27% of r²SCAN+rVV10's value. RPBE, without dispersion, has the same sign as r²SCAN+rVV10.", "zero_point_term_to_add_eV": {"r²SCAN+rVV10": 0.03}}, {"quantity": "reverse barrier", "definition": "The energy of the saddle less that of the path's end.", "eV": {"r²SCAN+rVV10": 1.43, "CCSD(T) on a cluster": 1.95, "HSE06-D3(BJ)": 1.54, "rev-vdW-DF2": 1.41, "RPBE": 1.72, "ωB97M-V on a cluster": 1.82}, "agreement": "The slab's 3 methods with dispersion span 0.13 eV, or 9% of r²SCAN+rVV10's value.", "zero_point_term_to_add_eV": {"r²SCAN+rVV10": 0.05}}, {"quantity": "largest rise", "definition": "Each method's own largest rise from one state to a later one, between the reactants and the products, among the states that it calculated. In r²SCAN+rVV10 it's from the path's start to the saddle.", "eV": {"r²SCAN+rVV10": 1.55, "CCSD(T) on a cluster": 2.08, "HSE06-D3(BJ)": 1.72, "rev-vdW-DF2": 1.45, "RPBE": 1.73, "ωB97M-V on a cluster": 1.97}, "agreement": "The slab's 3 methods with dispersion span 0.27 eV, or 17% of r²SCAN+rVV10's value.", "zero_point_term_to_add_eV": {"r²SCAN+rVV10": -0.11}}, {"quantity": "adsorption energy", "definition": "The energy of the path's start less that of the reactants apart. It's negative where the gas binds, before it reacts. Only places near the reacting sites were searched.", "eV": {"r²SCAN+rVV10": -0.54, "CCSD(T) on a cluster": -0.43, "HSE06-D3(BJ)": -0.48, "rev-vdW-DF2": -0.48, "RPBE": 0.03, "ωB97M-V on a cluster": -0.47}, "agreement": "The slab's 3 methods with dispersion agree on the sign, and span 0.06 eV, or 11% of r²SCAN+rVV10's value.", "zero_point_term_to_add_eV": {"r²SCAN+rVV10": 0.14}}, {"quantity": "reaction energy", "definition": "The energy of the products apart less that of the reactants apart. It's negative where the step releases energy. The surface after was relaxed from this path's end, and may not be in its lowest form.", "eV": {"r²SCAN+rVV10": -0.03, "CCSD(T) on a cluster": 0.07, "HSE06-D3(BJ)": 0.11, "rev-vdW-DF2": -0.07, "RPBE": 0.1, "ωB97M-V on a cluster": 0.06}, "agreement": "The slab's 3 methods with dispersion disagree on the sign, and span 0.18 eV. CCSD(T) on a cluster has the opposite sign to r²SCAN+rVV10. ωB97M-V on a cluster has the opposite sign to r²SCAN+rVV10.", "zero_point_term_to_add_eV": {"r²SCAN+rVV10": -0.15}}, {"quantity": "reaction energy before anything leaves", "definition": "The energy of the path's end less that of the reactants apart.", "eV": {"r²SCAN+rVV10": -0.42, "CCSD(T) on a cluster": -0.31, "HSE06-D3(BJ)": -0.3, "rev-vdW-DF2": -0.45, "RPBE": 0.02, "ωB97M-V on a cluster": -0.33}, "agreement": "The slab's 3 methods with dispersion agree on the sign, and span 0.15 eV, or 36% of r²SCAN+rVV10's value.", "zero_point_term_to_add_eV": {"r²SCAN+rVV10": -0.03}}, {"quantity": "desorption energy of what leaves", "definition": "The energy of the products apart less that of the path's end. It includes the surface's relaxation afterwards, and no barrier to it was searched for.", "eV": {"r²SCAN+rVV10": 0.39, "CCSD(T) on a cluster": 0.37, "HSE06-D3(BJ)": 0.41, "rev-vdW-DF2": 0.38, "RPBE": 0.08, "ωB97M-V on a cluster": 0.39}, "agreement": "The slab's 3 methods with dispersion agree on the sign, and span 0.03 eV, or 8% of r²SCAN+rVV10's value. RPBE, without dispersion, has the same sign as r²SCAN+rVV10.", "zero_point_term_to_add_eV": {"r²SCAN+rVV10": -0.12}}], "rate_constants": {"about": "log₁₀ of rates in s⁻¹ over one saddle at one site, by harmonic transition-state theory. Each takes its method's energies, and r²SCAN+rVV10's quantum vibrations of the atoms that the zero-point terms cover, with those under 50 cm⁻¹ raised to that. The spread is that of the methods with dispersion. It isn't the whole error, since tunnelling, other paths, anharmonic motion and the other atoms' entropy are left out. None is given where a barrier is too low for the theory, or from a molecule that the method binds by under 3kT. They haven't been checked against measurements, and aren't rates of growth or etching.", "tables": [{"of": "From the path's start over the saddle. The molecule can desorb instead, so this doesn't rank gases by how readily they react.", "rates": [{"celsius": 25, "log10_per_second": {"r²SCAN+rVV10": -13.4, "CCSD(T) on a cluster": -22.3, "HSE06-D3(BJ)": -16.2, "rev-vdW-DF2": -11.6, "RPBE": null, "ωB97M-V on a cluster": -20.3}, "spread_in_decades": 10.7}, {"celsius": 250, "log10_per_second": {"r²SCAN+rVV10": -3.4, "CCSD(T) on a cluster": -8.5, "HSE06-D3(BJ)": -5.0, "rev-vdW-DF2": -2.4, "RPBE": null, "ωB97M-V on a cluster": -7.4}, "spread_in_decades": 6.1}, {"celsius": 600, "log10_per_second": {"r²SCAN+rVV10": 1.8, "CCSD(T) on a cluster": -1.3, "HSE06-D3(BJ)": 0.8, "rev-vdW-DF2": 2.4, "RPBE": null, "ωB97M-V on a cluster": -0.6}, "spread_in_decades": 3.7}]}, {"of": "Backwards from the path's end over the saddle. The molecule can desorb instead, so this doesn't rank gases by how readily they react.", "rates": [{"celsius": 25, "log10_per_second": {"r²SCAN+rVV10": -14.9, "CCSD(T) on a cluster": -23.7, "HSE06-D3(BJ)": -16.7, "rev-vdW-DF2": -14.5, "RPBE": null, "ωB97M-V on a cluster": -21.5}, "spread_in_decades": 9.2}, {"celsius": 250, "log10_per_second": {"r²SCAN+rVV10": -5.0, "CCSD(T) on a cluster": -10.0, "HSE06-D3(BJ)": -6.0, "rev-vdW-DF2": -4.8, "RPBE": null, "ωB97M-V on a cluster": -8.7}, "spread_in_decades": 5.2}, {"celsius": 600, "log10_per_second": {"r²SCAN+rVV10": 0.1, "CCSD(T) on a cluster": -2.9, "HSE06-D3(BJ)": -0.6, "rev-vdW-DF2": 0.2, "RPBE": null, "ωB97M-V on a cluster": -2.2}, "spread_in_decades": 3.1}]}]}, "notes": ["A separate search over sites and conformers found no product of this equation alone that lies more than 0.05 eV below this path's."], "states": {"about": "All of these are r²SCAN+rVV10's, unless a key names another method. An atom's number is its place in the cell, and a bonded neighbour is any atom within about 1.3 times the sum of the covalent radii, which at a saddle can be a mere contact. Energies count from the surface before the step, with any arriving gas far away. An imaginary wavenumber is from DFT's curvature along a direction that the optimiser's model gave, so its size is roughly a lower limit. Stiff vibrations are the harmonic ones above 1300 cm⁻¹, of the atoms around the reacting bonds alone. A slab's gap and edges are those of the whole thin slab at its k-points, surface states and underside included, so they aren't the material's own. Those points omit Γ, so they can overstate even the slab's gap, and serve only to compare states. Where a molecule has no bound empty level, its LUMO is a state of its box. The dipole is the whole cell's, and is positive where its positive end is on top. Bader's charges are left out where their basins were doubtful, and on a slab with covalent bonds between like atoms, where their signs can mislead. Hirshfeld's are on another scale, and are usually several times smaller. ", "in_order": [{"state": "the surface before the step", "is": "a minimum", "lengths_Å": {"Ge46–H64": 1.54}, "stiff_vibrations_per_cm": [2041], "bonded_neighbours_Å": {"Ge46": "H64 1.54, Ge40 2.44, Ge39 2.44, Ge37 2.44", "H64": "Ge46 1.54"}, "hirshfeld_charges_e": {"Ge46": 0.05, "H64": -0.06}, "gap_eV": {"r²SCAN+rVV10": 1.49, "HSE06-D3(BJ)": 1.82}, "band_edges_from_the_vacuum_eV": {"r²SCAN+rVV10": {"highest_filled": -4.69, "lowest_empty": -3.21}, "HSE06-D3(BJ)": {"highest_filled": -4.88, "lowest_empty": -3.06}}, "dipole_e_Å": 0.0}, {"state": "the first arriving gas", "is": "a molecule of H₂O", "lengths_Å": {"O73–H74": 0.96}, "stiff_vibrations_per_cm": [1629, 3778, 3882], "bonded_neighbours_Å": {"O73": "H74 0.96, H75 0.96", "H74": "O73 0.96"}, "hirshfeld_charges_e": {"O73": -0.31, "H74": 0.15}, "homo_lumo_gap_eV": {"r²SCAN+rVV10": 7.19, "HSE06-D3(BJ)": 7.95}}, {"state": "the second arriving gas", "is": "a molecule of H₂O", "lengths_Å": {"O76–H77": 0.96}, "stiff_vibrations_per_cm": [1629, 3778, 3882], "bonded_neighbours_Å": {"O76": "H77 0.96, H78 0.96", "H77": "O76 0.96"}, "hirshfeld_charges_e": {"O76": -0.31, "H77": 0.15}, "homo_lumo_gap_eV": {"r²SCAN+rVV10": 7.19, "HSE06-D3(BJ)": 7.95}}, {"state": "the path's start", "is": "a minimum", "energy_eV": -0.54, "lengths_Å": {"Ge46–O73": 3.33, "O76–H74": 1.83, "H64–H77": 2.68, "O73–H74": 0.98, "O76–H77": 0.96, "Ge46–H64": 1.54}, "stiff_vibrations_per_cm": [1625, 1650, 2072, 3516, 3686, 3817, 3827], "bonded_neighbours_Å": {"Ge46": "H64 1.54, Ge37 2.43, Ge39 2.44, Ge40 2.44", "H64": "Ge46 1.54", "O73": "H75 0.96, H74 0.98", "H74": "O73 0.98", "O76": "H77 0.96, H78 0.97", "H77": "O76 0.96"}, "hirshfeld_charges_e": {"Ge46": 0.06, "H64": -0.06, "O73": -0.29, "H74": 0.1, "O76": -0.24, "H77": 0.17}, "gap_eV": {"r²SCAN+rVV10": 1.49, "HSE06-D3(BJ)": 1.82}, "dipole_e_Å": 0.09}, {"state": "the saddle", "is": "a saddle", "energy_eV": 1.02, "lengths_Å": {"Ge46–O73": 1.96, "O76–H74": 1.13, "H64–H77": 1.08, "O73–H74": 1.3, "O76–H77": 1.17, "Ge46–H64": 1.83}, "angles_deg": {"H74–O73–Ge46": 109, "H64–Ge46–O73": 78, "O73–H74–O76": 155, "H77–O76–H74": 86, "O76–H77–H64": 158, "Ge46–H64–H77": 121}, "imaginary_wavenumber_per_cm": 1186, "stiff_vibrations_per_cm": [1307, 1494, 1513, 1627, 1974, 3713, 3745], "bonded_neighbours_Å": {"Ge46": "H64 1.83, O73 1.96, Ge40 2.45, Ge37 2.47, Ge39 2.54", "H64": "Ge46 1.83", "O73": "H75 0.97, Ge46 1.96", "H74": "O76 1.13", "O76": "H78 0.97, H74 1.13, H77 1.17", "H77": "O76 1.17"}, "hirshfeld_charges_e": {"Ge46": 0.16, "H64": -0.11, "O73": -0.24, "H74": 0.11, "O76": -0.18, "H77": 0.07}, "gap_eV": {"r²SCAN+rVV10": 1.44, "HSE06-D3(BJ)": 1.78}, "dipole_e_Å": 0.06}, {"state": "the path's end", "is": "a minimum", "energy_eV": -0.42, "lengths_Å": {"Ge46–O73": 1.83, "O76–H74": 0.98, "H64–H77": 0.75, "O73–H74": 1.82, "O76–H77": 2.61, "Ge46–H64": 5.22}, "stiff_vibrations_per_cm": [1645, 3527, 3791, 3828, 4323], "bonded_neighbours_Å": {"Ge46": "O73 1.83, Ge40 2.44, Ge37 2.44, Ge39 2.44", "H64": "H77 0.75", "O73": "H75 0.96, Ge46 1.83", "H74": "O76 0.98", "O76": "H78 0.96, H74 0.98", "H77": "H64 0.75"}, "hirshfeld_charges_e": {"Ge46": 0.16, "H64": -0.02, "O73": -0.28, "H74": 0.1, "O76": -0.3, "H77": -0.01}, "gap_eV": {"r²SCAN+rVV10": 1.48, "HSE06-D3(BJ)": 1.81}, "dipole_e_Å": -0.06}, {"state": "the surface after the step", "is": "a minimum", "lengths_Å": {"Ge46–O73": 1.81}, "stiff_vibrations_per_cm": [3784], "bonded_neighbours_Å": {"Ge46": "O73 1.81, Ge40 2.43, Ge39 2.45, Ge37 2.45", "O73": "H75 0.96, Ge46 1.81"}, "hirshfeld_charges_e": {"Ge46": 0.16, "O73": -0.32}, "gap_eV": {"r²SCAN+rVV10": 1.48, "HSE06-D3(BJ)": 1.82}, "band_edges_from_the_vacuum_eV": {"r²SCAN+rVV10": {"highest_filled": -4.76, "lowest_empty": -3.27}, "HSE06-D3(BJ)": {"highest_filled": -4.94, "lowest_empty": -3.12}}, "dipole_e_Å": -0.05}, {"state": "the first leaving gas", "is": "a molecule of H₂", "lengths_Å": {"H64–H77": 0.74}, "stiff_vibrations_per_cm": [4380], "bonded_neighbours_Å": {"H64": "H77 0.74", "H77": "H64 0.74"}, "hirshfeld_charges_e": {"H64": 0.0, "H77": 0.0}, "homo_lumo_gap_eV": {"r²SCAN+rVV10": 10.86, "HSE06-D3(BJ)": 11.47}}, {"state": "the second leaving gas", "is": "a molecule of H₂O", "lengths_Å": {"O76–H74": 0.96}, "stiff_vibrations_per_cm": [1636, 3782, 3885], "bonded_neighbours_Å": {"H74": "O76 0.96", "O76": "H78 0.96, H74 0.96"}, "hirshfeld_charges_e": {"H74": 0.15, "O76": -0.31}, "homo_lumo_gap_eV": {"r²SCAN+rVV10": 7.2, "HSE06-D3(BJ)": 7.96}}]}, "structures": {"about": "Positions in Å of the reacting groups and the atoms that hold them, with the vacuum along +z. The minima and saddles are r²SCAN+rVV10's. The slab is periodic in its plane, so two bonded atoms may be printed a cell apart.", "the path's start": "Ge37 2.00 8.09 14.02; Ge39 4.01 4.62 14.10; Ge40 6.00 8.07 14.10; Ge46 3.97 6.94 14.86; H64 3.86 7.00 16.39; O73 5.89 5.67 17.27; H74 5.92 6.58 17.60; H75 6.60 5.21 17.72; O76 5.83 8.32 18.16; H77 4.90 8.52 18.34; H78 6.09 8.97 17.50", "the saddle": "Ge37 1.98 8.08 14.10; Ge39 3.99 4.72 14.05; Ge40 6.03 8.10 14.06; Ge46 4.04 7.06 15.02; H64 3.97 8.49 16.17; O73 4.32 6.21 16.76; H74 4.91 7.05 17.56; H75 4.66 5.31 16.68; O76 5.16 8.07 17.98; H77 4.56 8.49 17.08; H78 6.09 8.27 17.80", "the path's end": "Ge37 1.99 8.10 14.04; Ge39 4.00 4.60 14.05; Ge40 6.03 8.10 14.10; Ge46 4.00 6.93 14.78; H64 3.84 10.68 18.41; O73 4.04 6.94 16.61; H74 5.35 7.80 17.53; H75 3.15 6.89 16.99; O76 6.10 8.28 17.91; H77 4.40 10.19 18.42; H78 6.55 7.64 18.47"}, "run_times": ["search for the step's paths with the learned potential PET-MAD and D3(BJ) (78 atoms): 1,085 s on 16 vCPUs (Intel Xeon).", "starts for a second search with the learned potential PET-MAD and D3(BJ) (78 atoms): 206 s on 8 vCPUs (Intel Xeon).", "searches for saddles and their ends with a learned potential, and not DFT (78 atoms): 34 s on one shared H100.", "single points on a second search's paths with the learned potential PET-MAD and D3(BJ) (78 atoms): 33 s on 4 vCPUs (AMD EPYC).", "search for the lowest product with the learned potential PET-MAD and D3(BJ), 2 runs (75 to 78 atoms): 102 to 137 s each on 16 vCPUs (AMD EPYC, Intel Xeon).", "first guesses at the step's saddles with the learned potential PET-MAD and D3(BJ) (75 atoms): 156 s on 16 vCPUs (Intel Xeon).", "relaxations with a learned potential, and not DFT (73 atoms): 20 s on one shared H100.", "checks of the proposed structures with the learned potential PET-MAD and D3(BJ) (75 atoms): 19 s on 8 vCPUs (Intel Xeon).", "single points of a molecule or a capped cluster in HSE06-D3(BJ), ωB97M-V, r²SCAN+rVV10, in a triple-zeta basis, in PySCF, 8 runs (2 to 20 atoms): 7 to 176 s each on 8 vCPUs (AMD EPYC).", "CCSD(T) of a molecule or a capped cluster in a triple-zeta basis, with MP2 in a quadruple-zeta one, in PySCF, 5 runs (14 to 20 atoms): 381 to 2,087 s each on 16 vCPUs (AMD EPYC).", "CCSD(T) of a molecule or a capped cluster in a triple-zeta basis, with MP2 in a quadruple-zeta one, in PySCF, 3 runs (2 to 3 atoms): 5 to 8 s each on 8 vCPUs (AMD EPYC)."]}